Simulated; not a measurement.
{"formula": "BaSr2S3", "space_group": "P-3m1", "property": "spin–orbit splittings at the band edges", "method": {"name": "r²SCAN with spin–orbit coupling", "program": "dft", "known_error": "In our tests on 11 semiconductors with no atom heavier than tellurium, r²SCAN's split-off energies were typically 5% under the measured ones (in Carrier and Wei, arXiv:cond-mat/0403409), while its gaps are usually too narrow, and its spin splittings have had only one test against measurement (Sakano et al., arXiv:1205.3005)."}, "notes": ["The bands, and so the gap, were made self-consistent with spin–orbit coupling, with no atom moved.", "The crystal has an inversion, which with time reversal keeps every level twofold, so no band's spins are split.", "The remaining notes are on the crystal's structure and ground state.", "The gap in r²SCAN+rVV10 is typically 20 to 30% too narrow, by our tests."], "structure": {"cell": {"a": 4.338, "c": 10.658}, "sites": [["Ba", "1a", 0, 0, 0], ["Sr", "2d", "1/3", "2/3", 0.3396], ["S", "1b", 0, 0, 0.5], ["S", "2d", "1/3", "2/3", 0.8206]], "relaxed_in": "r²SCAN+rVV10", "starting_structure": "a calculated one from the Open Quantum Materials Database"}, "values": {"r²SCAN_gap_without_the_coupling_eV": 2.68, "r²SCAN_gap_with_the_coupling_eV": 2.65, "valence_top_at": "Γ", "conduction_bottom_at": "M", "valence_split_off_energy_eV": 0.11, "valence_spin_splitting_meV": 0, "valence_spin_splitting_coefficient_α_eV_Å": 0, "conduction_spin_splitting_meV": 0, "conduction_spin_splitting_coefficient_α_eV_Å": 0}, "ground_state": {"method": "r²SCAN+rVV10", "program": "dft", "energy_above_hull_meV_per_atom": 12, "magnetic_order": "none"}, "notes_on_the_results": {"notes": ["Without the coupling, the valence edge at Γ has three levels within 24 meV. With it, the second pair of levels there lies 18 meV lower than the first, and the third 125 meV lower. That fits one threefold level which the crystal field has split, with a split-off energy of 115 meV, though the levels' orbitals weren't examined.", "Without the coupling, the conduction edge isn't a threefold level that lies clear of the other bands, so it gets no split-off energy."]}, "run_times": {"this_property": ["r²SCAN single point, 2 runs (6 atoms): 5 s (81 k-points) and 8 s (243 k-points) on 4 vCPUs (AMD EPYC).", "r²SCAN single point with band energies, 2 runs (6 atoms, 81 k-points): 6 s (bands at 11 k-points) and 11 s (bands at 58 k-points) on 4 vCPUs (AMD EPYC).", "r²SCAN+SOC single point with band energies (6 atoms, 81 k-points, with a search for the band edges over many further k-points): 7 s on 16 vCPUs (AMD EPYC).", "Together these used 3.9 vCPU-minutes."]}}